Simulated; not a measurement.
{"formula": "Li14Tc2N9", "space_group": "P-3", "property": "relaxed structure and formation energy", "method": {"name": "r²SCAN", "program": "dft", "known_error": "On compounds other than oxides and halides in our tests, it missed measured formation enthalpies by 0.06 eV per atom and volumes by 1.6% on average. Its competing phases and elements may have used any of our builds. Put on one zero, their energies agreed within 0.13 meV per atom in nine of ten, but about one magnetic run in fifty ended in another state."}, "notes": ["A learned potential took the relaxation's first steps, and DFT finished it. No distortion of lower symmetry was looked for, except any that an order of spins or orbitals brings, so the crystal may be unstable against one.", "The hull is built from a list of measured and predicted phases of these elements, in the same method. Most of those were relaxed by a learned potential and then loosely by DFT, which in a few left the potential's cell as it was.", "In our tests the cohesive energies of 22 transition metals missed by 0.4 eV per atom on average, and a compound carries its elements' errors in proportion.", "The density takes Tc's mass number as 98.", "A label such as Li1 counts that element's sites, in the structure's order.", "The formation energy is relative to bcc Li, hcp Tc and N₂ molecules.", "Our list of phases has no other structure of this formula, so none was compared.", "Technetium has no stable isotope, so this crystal is radioactive."], "caution": "Some of these results are doubtful; see the notes after them.", "structure": {"cell": {"a": 5.905, "c": 8.348}, "sites": [["Li", "2c", 0, 0, 0.2375], ["Li", "6g", 0.0454, 0.345, 0.0818], ["Li", "6g", 0.0746, 0.7025, 0.4109], ["Tc", "2d", "1/3", "2/3", 0.7394], ["N", "1a", 0, 0, 0], ["N", "2d", "1/3", "2/3", 0.9563], ["N", "6g", 0.054, 0.6909, 0.6632]], "relaxed_in": "r²SCAN", "before_relaxation": {"source": "a calculated one from the Alexandria database", "space_group": "P-3", "cell": {"a": 5.967, "c": 8.433}, "sites": [["Li", "2c", 0, 0, 0.2378], ["Li", "6g", 0.0443, 0.3457, 0.0823], ["Li", "6g", 0.0744, 0.7018, 0.4105], ["Tc", "2d", "1/3", "2/3", 0.7392], ["N", "1a", 0, 0, 0], ["N", "2d", "1/3", "2/3", 0.9567], ["N", "6g", 0.0532, 0.6908, 0.6633]]}}, "values": {"formation_energy_eV_per_atom": -0.653, "energy_above_hull_meV_per_atom": 0, "cohesive_energy_eV_per_atom": 3.76, "band_gap_eV": 0.0, "states_at_fermi_level_per_eV_per_atom": 0.27, "unenhanced_sommerfeld_coefficient_mJ_per_K2_per_mol_of_atoms": 0.64, "density_g_per_cm3": 2.76, "volume_Å3_per_atom": 10.08, "magnetic_order": "ferromagnetic", "kind_of_order_is_decided_in_this_method": false, "net_moment_μB_per_formula_unit": 1.0, "dimensions_of_bonding": 3, "is_polar": false, "nearest_neighbours_Å": {"Tc–N": 1.81, "Li–N": 1.98}, "neighbours": {"Li1, Li2 and Li3": "4 N at 1.98 to 2.23 Å [LiN₄, with angles of 85 to 133°]", "Tc": "4 N (1 at 1.81 and 3 at 1.84 Å) [TcN₄ tetrahedron]", "N1": "8 Li (2 at 1.98 and 6 at 2.04 Å)", "N2 and N3": "1 Tc at 1.81 to 1.84 Å and 6 Li at 2.01 to 2.23 Å"}, "shortest_distances_of_other_pairs_Å": {"Li–Li": 2.32, "Li–Tc": 2.62}, "lowest_mixture_of_other_formulas": [{"formula": "Li6TcN4", "space_group": "P4_2/nmc", "share_of_atoms": 0.44, "formation_energy_eV_per_atom": -0.678, "structure_is_from": "Alexandria"}, {"formula": "Li5TcN4", "space_group": "Pmmn", "share_of_atoms": 0.4, "formation_energy_eV_per_atom": -0.701, "structure_is_by_analogy": true}, {"formula": "Li3N", "space_group": "P6/mmm", "share_of_atoms": 0.16, "formation_energy_eV_per_atom": -0.446, "structure_is_from": "the Materials Project"}], "energy_above_that_mixture_meV_per_atom": -3}, "notes_on_the_results": {"notes": ["The states at the Fermi level are averaged over about 0.1 eV. Its bands overlap so little that this average may be what gives it most of them, so they and the Sommerfeld coefficient are only rough.", "Through its 4 N, Li1 shares edges with 6 Li, and corners with 10 Li (Li–N–Li 110 to 180°) and 3 Tc. Through its 4 N, Li2 shares edges with 4 Li and 1 Tc, and corners with 14 Li (Li–N–Li 95 to 180°) and 1 Tc. Through its 4 N, Li3 shares edges with 4 Li and 1 Tc, and corners with 12 Li (Li–N–Li 86 to 169°) and 2 Tc. Through its 4 N, Tc shares edges with 6 Li, and corners with 12 Li.", "The magnetic order is undecided, since the lowest states are too close to rank with confidence. DFT often gives a metal weak moments that the real one lacks, so this one's may not be real.", "It has no gap, as the valence and conduction bands overlap, by at least 0.15 eV."]}, "run_times": {"relaxation_and_ground_state": ["The learned potential PET-MAD, first guess at the structure, which DFT may not use (25 atoms): 11 s on 4 vCPUs (AMD EPYC).", "r²SCAN single point (25 atoms, 36 k-points, spin-polarised): 17 s on 4 vCPUs (Intel Xeon).", "r²SCAN single point, 12 runs: from 8 s (25 atoms, 144 k-points, light settings) to 32 s (50 atoms, 192 k-points, spin-polarised) on 16 vCPUs, summing to 3.9 min.", "r²SCAN relaxation (25 atoms, 192 k-points, spin-polarised, 5 steps): 25 s on 16 vCPUs (Intel Xeon).", "r²SCAN single point with band energies, 4 runs (25 atoms, 384 k-points, spin-polarised): from 21 s (bands at 36 k-points) to 79 s (bands at 97 k-points) on 16 vCPUs (Intel Xeon), summing to 2.8 min.", "Together these used 1.9 vCPU-hours."]}}